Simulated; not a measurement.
{"material": "amorphous Si₅₆B₃₂Mg₁₂ oxide", "nominal_atomic_percent": {"B": 11.76, "Mg": 4.41, "O": 63.24, "Si": 20.59}, "how_its_cells_were_made": "The learned potential PET-MAD-S 1.6 cooled 6 melts of about 102 atoms (starting temperature 4100 to 4400 K) at 110 to 120 K/ps, with its pressure corrected to DFT's, to 45% of their starting temperature, and then to 300 K in a few ps. VASP, in r²SCAN+rVV10 without spin, then relaxed each glass's atoms and volume at 0 K. Springs kept the hot anions from pairing. So fast a quench leaves more disorder than a real glass has, and the composition may really crystallise or unmix.", "caution": "Some of these results are doubtful; see the notes after them.", "cells": 6, "density": {"method": "The volume that VASP's r²SCAN+rVV10 gave after the learned potential's quench.", "known_error": "It was 4% from the measured density (root mean square) in 45 oxide glasses and dense films.", "g_per_cm3": 2.28}, "thermal_conductivity": {"method": "Calculated by the harmonic theory of Allen and Feldman, in r²SCAN+rVV10 without spin, by our plane-wave PAW DFT code. That relaxed each cell's atoms again at its volume, to 0.003 eV/Å, and found its force constants by perturbation theory, at 500 eV and Γ. They were interpolated to 4×4×4 wavevectors, with the long-ranged forces of the Born charges. A mode's diffusivity sums its couplings to the others by the heat flux, and we gave that sum's delta function a Gaussian's standard deviation of 1.5 to 1.6 meV, which is four spacings of the lower half of the modes. The modes have Bose–Einstein statistics, and the structure is frozen at every temperature. Anharmonicity, the long free paths of sound waves, any electrons' heat and a film's interfaces are left out.", "known_error": "It usually reads low, and it failed its check on films. For about 55 bulk oxide glasses at room temperature, it gave a median 0.8 of the measured value, and 0.65 to 1.1 for eight in ten. About a quarter of those were measured as diffusivities, which we multiplied by our own heat capacities. For 19 oxide and nitride films the median was 0.8 too, but that range was 0.5 to 1.6, and it predicted the changes between one laboratory's films no better than assuming none. In–Zn and In–Ga–Zn oxides read 0.45 to 0.75, and no oxide of Hf or Zr could be checked. Other temperatures are nearly unchecked, and the cold values can be much lower still, as Si₃N₄'s was at 100 K.", "numerical_tests": "In tests on three to fourteen oxide cells each, other k-points, a higher cutoff or HSE06 moved the value at 300 K by under 2%. Twice the atoms moved Al₂O₃'s by 2%, and SiO₂'s by −1 ± 8%. VASP's force constants, with our own sum, agreed within 3% in two cells.", "at_300_k_w_per_m_k": 0.796, "its_standard_error_over_the_cells": 0.02, "by_cell_at_300_k_w_per_m_k": {"1": 0.768, "2": 0.783, "3": 0.831, "4": 0.868, "5": 0.761, "6": 0.767}, "thermal_diffusivity_at_300_k_mm2_per_s": 0.441, "by_temperature_w_per_m_k": {"100 K": 0.4, "150 K": 0.55, "200 K": 0.658, "250 K": 0.736, "300 K": 0.796, "400 K": 0.881, "500 K": 0.935, "600 K": 0.972}}, "minimum_thermal_conductivity": {"method": "Cahill and Pohl's formula, for comparison, with the speeds of sound from Voigt's averages of VASP's r²SCAN+rVV10 elastic constants. For those a learned potential proposed how the ions follow a strain.", "known_error": "For about 75 oxides and nitrides, the value at 300 K was a median 1.0 times the measured one, and 0.7 to 1.6 for eight in ten. Such cells' Young's moduli average about a fifth under the measured ones, so the speeds are probably a tenth low.", "longitudinal_and_transverse_speeds_km_per_s": [5.18, 3.06], "at_300_k_w_per_m_k": 0.99, "at_high_temperature_w_per_m_k": 1.1}, "thermodynamics": {"method": "Our harmonic sums over the same r²SCAN+rVV10 modes of our DFT code, at constant volume.", "known_error": "They weren't checked against measurements. They leave out anharmonicity, expansion, the glass transition and the configurational entropy.", "heat_capacity_j_per_g_k": {"100 K": 0.289, "150 K": 0.446, "200 K": 0.58, "250 K": 0.694, "300 K": 0.791, "400 K": 0.942, "500 K": 1.05, "600 K": 1.12}, "vibrational_entropy_at_300_k_j_per_k_and_mole_of_atoms": 14.1, "zero_point_energy_mev_per_atom": 109.0}, "vibrations": {"method": "Our sums over the same harmonic r²SCAN+rVV10 modes and Allen–Feldman diffusivities of our DFT code, with the cells pooled. A participation ratio is 1 where all atoms share a mode's energy equally.", "known_error": "They weren't checked against measurements. In four cells of various glasses, VASP's wavenumbers agreed within about 5 cm⁻¹ (root mean square). So small a cell describes the lowest band poorly, and overstates a localised mode's participation ratio.", "columns": ["per cent of the modes", "their mean diffusivity in mm²/s", "per cent of the conductivity at 300 K", "their mean participation ratio at Γ", "per cent of the infrared intensity at Γ, by the Born charges of every cell"], "by_wavenumber_per_cm": {"0 to 100": [6.6, 0.774, 19.8, 0.43, 0.1], "100 to 200": [11.6, 0.612, 26.6, 0.43, 0.7], "200 to 300": [11.1, 0.49, 18.9, 0.43, 1.3], "300 to 400": [11.4, 0.401, 14.2, 0.45, 3.1], "400 to 500": [10.3, 0.319, 8.9, 0.43, 6.8], "500 to 600": [7.0, 0.231, 3.7, 0.32, 4.4], "600 to 700": [7.0, 0.226, 2.9, 0.25, 4.2], "700 to 800": [5.6, 0.247, 2.0, 0.29, 4.0], "800 to 900": [5.0, 0.147, 0.9, 0.2, 5.9], "900 to 1000": [4.5, 0.104, 0.4, 0.13, 9.3], "1000 to 1100": [6.2, 0.144, 0.6, 0.15, 19.8], "1100 to 1200": [5.9, 0.218, 0.6, 0.17, 13.6], "1200 to 1300": [2.2, 0.159, 0.1, 0.1, 6.4], "1300 to 1400": [2.6, 0.179, 0.1, 0.09, 10.5], "1400 to 1500": [2.3, 0.227, 0.1, 0.07, 7.3], "1500 to 1600": [0.5, 0.068, 0.0, 0.02, 1.7], "1600 to 1700": [0.1, 0.01, 0.0, 0.02, 0.1], "2000 to 2100": [0.2, 0.016, 0.0, 0.02, 0.7]}}, "dielectric_response": {"method": "Perturbation theory in r²SCAN+rVV10 by our DFT code, on a shifted 2×2×2 mesh, with the ions' part from the harmonic modes at Γ. One soft mode can dominate that part in a cell, so these are medians over every cell.", "known_error": "These weren't themselves checked against measurements. In 356 oxide cells both constants were a median 2% above those of a method in VASP, whose static constant erred by about 25% against measured oxides. That one was 1.6 to 1.8 times too high for five of nine films with much La or Zr, and only 0.4 to 0.6 of the four highest measured constants, those of Nb₂O₅, SrTa₂O₆, LaLuO₃ and a bismuth borate.", "electronic_dielectric_constant": 2.27, "static_dielectric_constant": 4.65, "mean_born_charges_e": {"B": 2.22, "Mg": 2.0, "O": -1.6, "Si": 3.21}}, "notes_on_the_results": {"caution": ["In these cells, as last relaxed in r²SCAN+rVV10 by our DFT code, boron has only two neighbours within 2 Å at 3 of 72 sites. The learned potential's fast quench often leaves such atoms, which a real glass needn't have. In r²SCAN+rVV10, cells with them typically have a harmonic mode at 1,800 to 2,100 cm⁻¹, which cells without them lack."]}, "run_times": ["r²SCAN+rVV10 relaxation, perturbation theory with a field and Allen–Feldman sums in our DFT code, 6 runs (101 to 103 atoms): 350 to 458 s each on 16 vCPUs (AMD EPYC)."]}